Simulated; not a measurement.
{"formula": "KN3O4", "space_group": "P2_1/c", "property": "spin–orbit splittings at the band edges", "method": {"name": "r²SCAN with spin–orbit coupling", "program": "dft", "known_error": "In our tests on 11 semiconductors with no atom heavier than tellurium, r²SCAN's split-off energies were typically 5% under the measured ones (in Carrier and Wei, arXiv:cond-mat/0403409), while its gaps are usually too narrow, and its spin splittings have had only one test against measurement (Sakano et al., arXiv:1205.3005)."}, "notes": ["The bands, and so the gap, were made self-consistent with spin–orbit coupling, with no atom moved.", "The crystal has an inversion, which with time reversal keeps every level twofold, so no band's spins are split.", "Coordinates of k are in the reciprocal axes of the conventional cell.", "The remaining notes are on the crystal's structure and ground state.", "The gap in r²SCAN is typically 20 to 30% too narrow, by our tests."], "structure": {"cell": {"a": 6.629, "b": 9.067, "c": 9.146, "beta": 128.62}, "sites": [["K", "4e", 0.0239, 0.1544, 0.1664], ["N", "4e", 0.353, 0.1241, 0.5946], ["N", "4e", 0.3802, 0.0401, 0.7315], ["N", "4e", 0.4235, 0.6596, 0.8723], ["O", "4e", 0.1842, 0.0411, 0.7194], ["O", "4e", 0.2081, 0.6603, 0.7162], ["O", "4e", 0.4294, 0.036, 0.1559], ["O", "4e", 0.455, 0.7018, 0.0145]], "relaxed_in": "r²SCAN", "starting_structure": "a measured one from the Crystallography Open Database"}, "values": {"r²SCAN_gap_without_the_coupling_eV": 3.36, "r²SCAN_gap_with_the_coupling_eV": 3.36, "valence_top_at": "Γ", "conduction_bottom_at": "near k = (0.14, 0.03, −0.46)", "valence_spin_splitting_meV": 0, "valence_spin_splitting_coefficient_α_eV_Å": 0, "conduction_spin_splitting_meV": 0, "conduction_spin_splitting_coefficient_α_eV_Å": 0}, "ground_state": {"method": "r²SCAN", "program": "dft", "energy_above_hull_meV_per_atom": 251, "magnetic_order": "none"}, "notes_on_the_results": {"notes": ["Without the coupling, neither edge is a threefold level that lies clear of the other bands, so no split-off energy is given."]}, "run_times": {"this_property": ["r²SCAN+SOC single point with band energies (32 atoms, 24 k-points, with a search for the band edges over many further k-points): 15 s on 16 vCPUs (AMD EPYC)."]}}